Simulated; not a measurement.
{"formula": "Ba13Bi11O36", "space_group": "P-1", "property": "surface energy and work function", "of": {"face": "(-1 2 1)", "terminations": ["O, with Ba12O10 at 0.24 Å beneath it as cut", "4 O, with 2 O at 0.18 Å beneath it as cut"]}, "method": {"name": "r²SCAN on a slab", "program": "dft", "known_error": "In our r²SCAN tests, work functions were 0.2 eV too low on average and up to 0.7 (37 faces of 16 crystals), and five elements' mean surface energies within 21% of measurement; compounds' are untested."}, "notes": ["The surface stress is rough: in our test on one face of a metal, it went from 0.8 to 1.9 N/m with the mesh and the thickness.", "The slab's two sides differ, so its energy and stress are their means, and any pair of numbers is in the order of the terminations.", "The slab is bare and stoichiometric. A learned potential (PET-OMat) chose its cut and starting positions, from which r²SCAN relaxed it, with its middle held. A reconstruction may have been missed, and no other thickness was tried.", "The values leave out spin–orbit coupling."], "caution": "The crystal's structure or ground state is in some doubt; see the notes after the results.", "values": {"mean_surface_energy_J_per_m2": 0.77, "work_function_eV": [2.59, 4.68], "mean_tensile_surface_stress_averaged_over_directions_N_per_m": 0.6, "outer_atoms_move_out_from_slab_middle_A": [{"O": 0.1}, {"O": {"least": -0.65, "greatest": -0.21}}]}, "structure": {"cell": {"a": 10.69, "b": 10.795, "c": 10.73, "alpha": 59.56, "beta": 70.15, "gamma": 80.05}, "sites": [["Ba", "1a", 0, 0, 0], ["Ba", "2i", 0.1238, 0.6632, 0.2953], ["Ba", "2i", 0.1256, 0.337, 0.9496], ["Ba", "2i", 0.1228, 0.9909, 0.6239], ["Ba", "2i", 0.3727, 0.6668, 0.5449], ["Ba", "2i", 0.3785, 0.3375, 0.2068], ["Ba", "2i", 0.3777, 0.0047, 0.8738], ["Bi", "1f", 0.5, 0, 0.5], ["Bi", "2i", 0.0049, 0.3345, 0.3315], ["Bi", "2i", 0.2537, 0.0024, 0.2509], ["Bi", "2i", 0.2534, 0.3358, 0.576], ["Bi", "2i", 0.2502, 0.6615, 0.919], ["Bi", "2i", 0.4989, 0.6693, 0.1648], ["O", "2i", 0.1115, 0.4738, 0.646], ["O", "2i", 0.1443, 0.6831, 0.7704], ["O", "2i", 0.1259, 0.8246, 0.4285], ["O", "2i", 0.137, 0.4699, 0.0968], ["O", "2i", 0.1512, 0.3713, 0.4194], ["O", "2i", 0.1169, 0.1392, 0.3255], ["O", "2i", 0.1383, 0.1582, 0.7362], ["O", "2i", 0.1089, 0.7769, 0.0011], ["O", "2i", 0.1617, 0.0426, 0.0954], ["O", "2i", 0.3885, 0.5284, 0.8457], ["O", "2i", 0.363, 0.8515, 0.7399], ["O", "2i", 0.3704, 0.5205, 0.4021], ["O", "2i", 0.3538, 0.3099, 0.7306], ["O", "2i", 0.3893, 0.8597, 0.1847], ["O", "2i", 0.3542, 0.9693, 0.4053], ["O", "2i", 0.3571, 0.6361, 0.0673], ["O", "2i", 0.3982, 0.206, 0.5003], ["O", "2i", 0.3883, 0.175, 0.0792]], "relaxed_in": "r²SCAN", "starting_structure": "a calculated one from the Materials Project", "slab": {"atoms": 180, "thickness_A": 13.1, "surface_cell": {"a": 13.8, "b": 17.53, "gamma": 71.3}}}, "ground_state": {"method": "r²SCAN", "program": "dft", "energy_above_hull_meV_per_atom": 2, "magnetic_order": "none"}, "notes_on_the_results": {"notes": ["The cut breaks 17.0 Ba–O (2.48 to 3.37 Å) and 4.8 Bi–O (2.04 to 2.30 Å) bonds per nm², besides 3.5 Ba–O (3.39 to 3.62 Å) contacts, for the two new faces together.", "Another cut of this face gives 0.74 J/m², as the mean of its two sides.", "The remaining notes are on the crystal's structure and ground state.", "The ground state's Fermi level lies about 0.2 eV below a gap of about 0.7 eV, with 1 hole between them for every 60 atoms.", "By the formula's charges, its Bi has a partly filled s shell, so in the real crystal those ions may split into two valences and open a gap. In our tests BaBiO₃, SrBiO₃ and BiO₂ were metals with one Bi site, but had gaps in lower forms with two."]}, "run_times": {"this_property": ["The learned potential PET-OMat, first guess at the structure, which DFT may not use (60 atoms): 19 s on 4 vCPUs (AMD EPYC).", "The learned potential PET-OMat, screening and relaxations of candidate slabs, 8 runs: from 7 s (at most 112 atoms) to 13 min (at most 200 atoms, 17 faces) on 16 vCPUs, summing to 21 min.", "r²SCAN relaxation in a fixed cell, 5 runs (cell with vacuum): from 4.6 min (120 atoms, 16 k-points, 8 steps) to 26 min (180 atoms, 9 k-points, 9 steps) on 16 vCPUs, summing to 69 min.", "r²SCAN single point, 7 runs: from 2.3 min (60 atoms, 252 k-points) to 16 min (180 atoms, 15 k-points, cell with vacuum) on 16 vCPUs, summing to 65 min.", "r²SCAN single point (60 atoms, 240 k-points): 9 s on one H100 GPU.", "Together these used 41 vCPU-hours and 9 s of an H100.", "These runs were for 5 cuts of its faces together."]}}